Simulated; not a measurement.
{"formula": "Y5Co4", "space_group": "C2/m", "property": "plasma frequency and Fermi velocity", "method": {"name": "r²SCAN", "program": "The DFT code and BoltzTraP2 26.3.1", "known_error": "In our tests on 28 metals, its plasma frequencies missed the measured ones by 13% in the median and were mostly too high, most of all in the magnets Fe and FeSn, at 1.7 and 2.6 times the measured."}, "notes": ["BoltzTraP2 interpolated the bands from 2210 irreducible k-points. The sums over the Fermi surface are at 300 K, without spin–orbit coupling, averaged over magnetic domains. The plasma frequency is Drude's, unscreened. All electrons are taken to have one mean free path λ, which isn't calculated. Correlations that make electrons heavier are left out.", "These are the figures of the magnetic order that is given, and can change much with that order.", "The remaining notes are on the crystal's structure and ground state.", "r²SCAN puts the magnetic metals Cr, Fe and Co too low in energy beside many of their compounds, so one that has been made can seem unstable, most of all where that element is among its competing phases.", "r²SCAN can give a metal moments that are too large, or that the real one lacks, and can choose the wrong order."], "caution": "The crystal's structure or ground state is in some doubt; see the notes after the results.", "values": {"plasma_frequency_eV": 1.32, "rms_fermi_velocity_1e5_m_per_s": 1.69, "resistivity_times_mean_free_path_1e-16_ohm_m2": 53.0, "lowest_plasma_frequency_eV": 1.18, "highest_plasma_frequency_eV": 1.52, "resistivity_times_mean_free_path_along_best_axis_1e-16_ohm_m2": 44.4, "resistivity_times_mean_free_path_along_worst_axis_1e-16_ohm_m2": 61.7}, "structure": {"cell": {"a": 10.606, "b": 4.173, "c": 9.501, "beta": 110.38}, "sites": [["Y", "2a", 0, 0, 0], ["Y", "4i", 0.1109, 0, 0.3952], ["Y", "4i", 0.2364, 0, 0.8227], ["Co", "4i", 0.4134, 0, 0.3901], ["Co", "4i", 0.4567, 0, 0.1773]], "relaxed_in": "r²SCAN", "starting_structure": "a calculated one from the Alexandria database"}, "ground_state": {"method": "r²SCAN", "program": "dft", "energy_above_hull_meV_per_atom": 66, "magnetic_order": "antiferromagnetic"}, "notes_on_the_results": {"notes": ["The plasma frequency is 1.52 eV at 8° from [10−1], 1.24 along b and 1.18 along [101], with a root mean square of 1.32. On their own k-mesh, these sums have 0.51 states per eV and atom at the Fermi level.", "The resistivity times λ is 44.4 × 10⁻¹⁶ Ω m² at 4° from [10−1], 56.1 along b and 61.7 at 3° from [101], with a harmonic mean of 53.0.", "The remaining notes are on the crystal's structure and ground state.", "In its magnetic order, a distortion strains the crystal by up to 0.7% and shifts atoms by up to 0.02 Å, which is averaged out in the structure that is given."]}, "run_times": {"this_property": ["r²SCAN single point with band energies, 14 runs (18 atoms, 256 k-points, spin-polarised): from 2.1 min to 3.9 min (both of those: bands at 320 k-points) on 16 vCPUs (AMD EPYC), summing to 39 min.", "BoltzTraP2, band interpolation and Boltzmann transport, 4 runs (18 atoms, 24 bands): from 5 s (271 irreducible k-points) to 22 s (2,210 irreducible k-points) on 4 vCPUs (Intel Xeon), summing to 39 s.", "Together these used 11 vCPU-hours."]}}